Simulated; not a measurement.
{"material": "ScIr on AlGaN₂(000-1)", "family": "contacts to nitride semiconductors", "design": {"semiconductor": "AlGaN2", "face": "(000-1)", "contact": "ScIr"}, "name": "ScIr on AlGaN₂(000-1)", "semiconductor": "AlGaN2", "semiconductor_face": "(000-1)", "contact": "ScIr", "contact_structure": "relaxed from COD 1537629", "contact_space_group": "Pm-3m", "spin": "none, so any magnetic order is left out", "terminating_element": null, "segregated_element": null, "method": "Periodic cells of alternating semiconductor and contact, each with two interfaces and its own orientation of the contact, which takes the strain. The learned potential PET-MAD chose each cell's endings and arrangement. Our DFT code then relaxed all but the semiconductor's middle in r²SCAN (PAW, 480 eV). A barrier joins r²SCAN's Fermi level to the bulk's HSE06 band edges through the electrostatic potential in that middle, with spin–orbit coupling in the valence edge. It is the named face's, and the interface energy is the mean of that face's and the opposite one's. The interface energy is against the bulk semiconductor and the strained contact, whose strain energy is the learned potential's, at the chemical potentials given, which are in the middle of any range that is left free, and against the pure element for any added atoms. That with no reservoir has each cell at the potentials that favour it least, of those that the two crystals allow with the difference between the two mixed elements held as given. A relaxation has settled once its forces are under 0.12 eV/Å and the next step promises under 0.03 eV, or once they are under 0.35 eV/Å and two steps have gained under 0.03 eV.", "check_against_measurements": {"summary": "This method failed its comparison with measurements on such contacts. Against published electron barriers of 13 contacts on GaN and AlN, it was 1.16 eV off (root mean square), though studies of n-type and p-type layers differ by more than that among themselves. Within one study, the difference between two contacts was 1.00 eV off, which is worse than the 0.42 eV of predicting none. AlGaN₂, BN, most compounds and interface energies are unchecked. That comparison came before the search was made to favour stoichiometric faces, and a rerun of most of its cases was still worse than predicting none. The calculated gaps of GaN and AlN are 3.15 and 5.61 eV, against a measured 3.43 (Liu et al., MRS Proceedings) and 6.02 (Physical Review B 82, 075208, 2010). So these values are this method's, and aren't known to be a real contact's.", "properties": {}}, "notes": ["with one cell, the barrier is that of the arrangement found, and another search could give a different one", "across this face the ordered alloy is a stack of pure planes, and each face is tried with only three of its four endings, so which parent compound's layer the contact meets, and a surplus of up to a plane, needn't be a preference", "on this polar face the barrier is rough, as the potential's slope in the semiconductor's middle is followed in a straight line to the face", "every interface is clean and at 0 K; the search lets the outer 3 to 4 Å of each crystal mix, which for a reactive metal can take up most or all of the contact, as that may be only 11 Å thick", "the search is short and can miss the lowest arrangement, and the barriers have no image lowering or band bending", "the k-mesh is shifted to leave out the zone's centre, so states at a band's very edge aren't sampled; a negative barrier means that the Fermi level lies in the band, and its size is rough", "VASP supplied the band edges' small steps from the k-mesh to the true extrema, and the spin–orbit shift", "the two mixed elements' chemical potentials differ as the energies of formation of AlN and GaN do, or as nearly as the contact allows", "in choosing the cells, any more or less N than a stoichiometric face has was priced at whichever end of the semiconductor's range of chemical potentials favours it least", "AlGaN₂ is an ordered crystal, which stands for the alloy with equal parts", "the search could add or remove outer atoms, so the element that meets the contact needn't be the one that usually ends this face"], "electron_barrier_eV": 1.22, "hole_barrier_eV": 2.96, "hse06_band_gap_eV": 4.18, "interface_energy_J_per_m2": 1.32, "interface_energy_with_no_reservoir_J_per_m2": 2.73, "values_are": "means over the cells", "cells_without_a_result": 0, "barrier_standard_error_eV": 0.27, "barrier_standard_error_is": "from the 0.27 eV by which such a contact's cells usually scatter", "chemical_potentials_against_the_elements_eV": {"Al": -2.6, "Ga": -0.65, "N": -0.65, "Sc": -1.14, "Ir": -1.14}, "cells": [{"contact_face": "(111)", "contact_strains_percent": [5.8, 5.8], "area_angstrom2": 60.0, "formula": "Al35Ga28Ir20N67Sc27", "electron_barrier_eV": 1.22, "hole_barrier_eV": 2.96, "interface_energy_J_per_m2": 1.32, "rough_electron_barrier_at_the_opposite_face_eV": 1.49, "k_mesh": [4, 4, 1], "largest_force_eV_per_angstrom": 0.076, "relaxation_settled": true, "thickest_mixed_layer_angstrom": 0.0, "contact_atoms": 47, "contact_atoms_over_3.6_angstrom_from_the_semiconductors": 31, "structure_from_the_learned_potential": {"lattice_angstrom": [[6.291, 5.448, 0.0], [-7.864, 2.724, 0.0], [5.294, 0.152, 37.969]], "species": ["Ir", "Ir", "Ir", "Sc", "Sc", "Sc", "Ir", "Ir", "Sc", "Sc", "Sc", "N", "N", "N", "N", "Sc", "Al", "Al", "N", "Al", "Al", "N", "Al", "N", "N", "N", "N", "N", "Al", "Al", "Ga", "Ga", "Ga", "Ga", "N", "N", "N", "N", "N", "N", "N", "Ga", "Ga", "Ga", "Al", "Al", "Al", "Al", "Al", "Al", "Al", "N", "N", "N", "N", "N", "N", "N", "Ga", "Ga", "Ga", "Ga", "Ga", "Ga", "Ga", "N", "N", "N", "N", "N", "N", "N", "Al", "Al", "Al", "Al", "Al", "Al", "Al", "N", "N", "N", "N", "N", "N", "N", "Ga", "Ga", "Ga", "Ga", "Ga", "Ga", "Ga", "N", "N", "N", "N", "N", "N", "N", "Al", "Al", "Al", "Al", "Al", "Al", "Al", "N", "N", "N", "N", "N", "N", "N", "Ga", "Ga", "Ga", "Ga", "Ga", "Ga", "Ga", "N", "N", "N", "N", "N", "N", "N", "Al", "Al", "Al", "Al", "Al", "Al", "Al", "N", "N", "N", "N", "N", "N", "N", "Sc", "Sc", "Sc", "Sc", "Sc", "Ir", "Ir", "Ir", "Ir", "Sc", "Sc", "Sc", "Ir", "Ir", "Sc", "Sc", "Sc", "Ir", "Ir", "Ir", "Sc", "Sc", "Sc", "Ir", "Ir", "Ir", "Sc", "Sc", "Sc", "Ir", "Ir", "Ir", "Sc", "Sc", "Sc"], "cartesian_positions_angstrom": [[5.11, 5.264, -15.328], [0.538, 4.384, -15.226], [-4.264, 3.51, -15.152], [2.675, 6.245, -14.454], [-2.052, 5.372, -14.244], [0.998, 1.396, -13.972], [3.068, 3.576, -13.648], [-1.644, 2.67, -13.454], [4.896, 5.354, -12.728], [0.562, 3.987, -12.651], [-3.924, 3.92, -12.563], [2.523, 5.352, -12.428], [-3.104, 5.86, -12.373], [1.955, 2.39, -12.319], [-7.256, 2.626, -12.258], [0.566, 6.886, -12.634], [-1.578, 2.668, -10.848], [2.985, 5.41, -10.567], [0.039, 3.564, -10.082], [-3.121, 5.626, -10.488], [1.708, 2.63, -10.463], [-3.136, 3.698, -10.088], [-7.694, 2.713, -10.44], [1.523, 6.348, -9.824], [-1.588, 0.83, -10.146], [3.144, 3.664, -9.847], [-1.576, 6.385, -9.784], [-6.268, 3.656, -9.717], [-0.067, 5.428, -10.245], [-4.726, 2.724, -10.065], [-1.586, 0.891, -8.055], [3.148, 3.64, -7.908], [-1.59, 6.376, -7.84], [-6.311, 3.658, -7.787], [-0.015, 5.408, -7.294], [-4.684, 2.733, -7.317], [-1.567, 2.697, -7.361], [3.178, 5.454, -7.282], [-0.04, 0.024, -7.264], [-3.156, 5.438, -7.266], [1.568, 2.761, -7.253], [1.578, 6.323, -7.818], [-3.1, 3.664, -7.952], [0.007, 3.59, -7.979], [-4.702, 2.726, -5.375], [-3.149, 5.441, -5.359], [-1.569, 2.713, -5.401], [-0.006, 5.431, -5.368], [-0.016, 0.008, -5.358], [1.57, 2.741, -5.353], [3.164, 5.451, -5.369], [-6.286, 3.631, -4.839], [3.148, 3.636, -4.817], [-3.134, 3.624, -4.832], [-1.574, 6.356, -4.829], [-1.575, 0.918, -4.814], [-0.012, 3.624, -4.822], [1.572, 6.351, -4.842], [-6.291, 3.632, -2.846], [3.145, 3.632, -2.846], [-3.145, 3.632, -2.846], [-1.573, 6.356, -2.846], [-1.573, 0.908, -2.846], [0.0, 3.632, -2.846], [1.573, 6.356, -2.846], [-4.718, 2.724, -2.178], [-3.145, 5.448, -2.178], [-1.573, 2.724, -2.178], [0.0, 5.448, -2.178], [0.0, 0.0, -2.178], [1.573, 2.724, -2.178], [3.145, 5.448, -2.178], [-4.718, 2.724, -0.286], [-3.145, 5.448, -0.286], [-1.573, 2.724, -0.286], [0.0, 5.448, -0.286], [0.0, 0.0, -0.286], [1.573, 2.724, -0.286], [3.145, 5.448, -0.286], [-6.291, 3.632, 0.286], [3.145, 3.632, 0.286], [-3.145, 3.632, 0.286], [-1.573, 6.356, 0.286], [-1.573, 0.908, 0.286], [0.0, 3.632, 0.286], [1.573, 6.356, 0.286], [-6.291, 3.632, 2.252], [3.145, 3.632, 2.252], [-3.145, 3.632, 2.252], [-1.573, 6.356, 2.252], [-1.573, 0.908, 2.252], [0.0, 3.632, 2.252], [1.573, 6.356, 2.252], [-4.718, 2.724, 2.919], [-3.145, 5.448, 2.919], [-1.573, 2.724, 2.919], [0.0, 5.448, 2.919], [0.0, 0.0, 2.919], [1.573, 2.724, 2.919], [3.145, 5.448, 2.919], [-4.716, 2.727, 4.8], [-3.144, 5.442, 4.801], [-1.566, 2.728, 4.801], [-0.005, 5.451, 4.801], [0.004, -0.002, 4.8], [1.571, 2.724, 4.8], [3.147, 5.448, 4.806], [-6.291, 3.632, 5.401], [3.146, 3.622, 5.383], [-3.142, 3.625, 5.406], [-1.58, 6.356, 5.406], [-1.564, 0.913, 5.383], [0.004, 3.638, 5.406], [1.564, 6.36, 5.383], [3.146, 3.603, 7.318], [1.546, 6.372, 7.318], [-1.547, 0.924, 7.318], [-6.291, 3.633, 7.346], [-3.134, 3.613, 7.355], [0.012, 3.654, 7.355], [-1.596, 6.357, 7.355], [3.145, 5.449, 7.908], [-4.721, 2.725, 8.048], [-1.543, 2.724, 8.048], [-3.162, 5.423, 8.049], [-0.015, 5.476, 8.049], [1.574, 2.724, 8.047], [0.0, 0.003, 8.048], [3.146, 5.451, 9.722], [-4.749, 2.731, 9.922], [1.584, 2.696, 9.921], [0.021, 0.025, 9.922], [-1.461, 2.744, 9.924], [-3.184, 5.346, 9.925], [-0.07, 5.536, 9.925], [3.145, 3.702, 10.54], [-1.63, 0.876, 10.54], [1.631, 6.325, 10.539], [-3.091, 3.532, 10.589], [0.06, 3.73, 10.59], [-1.687, 6.361, 10.591], [-6.291, 3.634, 10.596], [-3.108, 1.798, 12.013], [1.576, 4.58, 12.014], [4.682, 4.519, 12.016], [-6.295, 3.632, 12.853], [-1.57, 4.545, 12.825], [-4.144, 5.353, 13.879], [-0.996, 1.913, 13.889], [0.409, 6.361, 13.875], [3.134, 5.455, 13.968], [1.041, 3.592, 14.808], [-2.068, 7.277, 14.808], [-3.69, 2.751, 14.8], [-1.571, 4.54, 15.581], [-6.292, 3.633, 15.595], [-4.175, 5.452, 16.468], [-1.06, 1.828, 16.48], [0.526, 6.335, 16.454], [-3.668, 2.754, 17.396], [-2.071, 7.244, 17.416], [1.028, 3.618, 17.422], [3.157, 5.44, 18.21], [-1.566, 4.535, 18.299], [-6.295, 3.633, 18.244], [-4.197, 5.487, 19.166], [-1.07, 1.793, 19.188], [0.565, 6.336, 19.121], [-3.663, 2.722, 20.024], [-2.092, 7.267, 20.069], [1.06, 3.615, 20.089], [3.178, 5.452, 20.937], [-1.587, 4.481, 21.015], [-6.296, 3.663, 20.881], [-4.117, 5.481, 21.827], [-1.042, 1.806, 21.862], [0.511, 6.301, 21.742]]}, "structure_relaxed_in_r2scan": {"lattice_angstrom": [[6.291, 5.448, 0.0], [-7.864, 2.724, 0.0], [5.336, 0.169, 37.983]], "species": ["Ir", "Ir", "Ir", "Sc", "Sc", "Sc", "Ir", "Ir", "Sc", "Sc", "Sc", "N", "N", "N", "N", "Sc", "Al", "Al", "N", "Al", "Al", "N", "Al", "N", "N", "N", "N", "N", "Al", "Al", "Ga", "Ga", "Ga", "Ga", "N", "N", "N", "N", "N", "N", "N", "Ga", "Ga", "Ga", "Al", "Al", "Al", "Al", "Al", "Al", "Al", "N", "N", "N", "N", "N", "N", "N", "Ga", "Ga", "Ga", "Ga", "Ga", "Ga", "Ga", "N", "N", "N", "N", "N", "N", "N", "Al", "Al", "Al", "Al", "Al", "Al", "Al", "N", "N", "N", "N", "N", "N", "N", "Ga", "Ga", "Ga", "Ga", "Ga", "Ga", "Ga", "N", "N", "N", "N", "N", "N", "N", "Al", "Al", "Al", "Al", "Al", "Al", "Al", "N", "N", "N", "N", "N", "N", "N", "Ga", "Ga", "Ga", "Ga", "Ga", "Ga", "Ga", "N", "N", "N", "N", "N", "N", "N", "Al", "Al", "Al", "Al", "Al", "Al", "Al", "N", "N", "N", "N", "N", "N", "N", "Sc", "Sc", "Sc", "Sc", "Sc", "Ir", "Ir", "Ir", "Ir", "Sc", "Sc", "Sc", "Ir", "Ir", "Sc", "Sc", "Sc", "Ir", "Ir", "Ir", "Sc", "Sc", "Sc", "Ir", "Ir", "Ir", "Sc", "Sc", "Sc", "Ir", "Ir", "Ir", "Sc", "Sc", "Sc"], "cartesian_positions_angstrom": [[5.104, 5.256, -15.33], [0.493, 4.403, -15.238], [-4.309, 3.504, -15.192], [2.66, 6.234, -14.427], [-2.129, 5.353, -14.285], [0.905, 1.494, -13.97], [3.047, 3.572, -13.661], [-1.672, 2.714, -13.432], [4.858, 5.342, -12.72], [0.591, 4.05, -12.644], [-3.985, 3.917, -12.618], [2.56, 5.306, -12.44], [-3.132, 5.87, -12.398], [1.932, 2.406, -12.331], [-7.339, 2.724, -12.236], [0.363, 6.98, -12.813], [-1.59, 2.696, -10.82], [2.968, 5.406, -10.556], [0.035, 3.576, -10.06], [-3.121, 5.61, -10.508], [1.698, 2.618, -10.469], [-3.138, 3.693, -10.048], [-7.721, 2.74, -10.419], [1.536, 6.329, -9.773], [-1.605, 0.856, -10.116], [3.144, 3.652, -9.852], [-1.581, 6.396, -9.795], [-6.248, 3.638, -9.722], [-0.064, 5.475, -10.388], [-4.745, 2.668, -10.315], [-1.59, 0.898, -8.055], [3.146, 3.642, -7.924], [-1.587, 6.364, -7.873], [-6.286, 3.647, -7.822], [-0.016, 5.412, -7.266], [-4.682, 2.732, -7.256], [-1.573, 2.711, -7.358], [3.175, 5.455, -7.263], [-0.033, 0.021, -7.26], [-3.159, 5.43, -7.262], [1.561, 2.759, -7.251], [1.572, 6.339, -7.851], [-3.13, 3.652, -8.012], [0.005, 3.609, -8.023], [-4.702, 2.727, -5.371], [-3.15, 5.437, -5.376], [-1.573, 2.719, -5.426], [-0.008, 5.432, -5.376], [-0.015, 0.009, -5.373], [1.565, 2.74, -5.37], [3.159, 5.451, -5.377], [-6.288, 3.634, -4.81], [3.147, 3.634, -4.8], [-3.132, 3.626, -4.803], [-1.577, 6.358, -4.808], [-1.575, 0.92, -4.801], [-0.014, 3.625, -4.802], [1.57, 6.351, -4.81], [-6.291, 3.632, -2.846], [3.145, 3.632, -2.846], [-3.145, 3.632, -2.846], [-1.573, 6.356, -2.846], [-1.573, 0.908, -2.846], [0.0, 3.632, -2.846], [1.573, 6.356, -2.846], [-4.718, 2.724, -2.178], [-3.145, 5.448, -2.178], [-1.573, 2.724, -2.178], [0.0, 5.448, -2.178], [0.0, 0.0, -2.178], [1.573, 2.724, -2.178], [3.145, 5.448, -2.178], [-4.718, 2.724, -0.286], [-3.145, 5.448, -0.286], [-1.573, 2.724, -0.286], [0.0, 5.448, -0.286], [0.0, 0.0, -0.286], [1.573, 2.724, -0.286], [3.145, 5.448, -0.286], [-6.291, 3.632, 0.286], [3.145, 3.632, 0.286], [-3.145, 3.632, 0.286], [-1.573, 6.356, 0.286], [-1.573, 0.908, 0.286], [0.0, 3.632, 0.286], [1.573, 6.356, 0.286], [-6.291, 3.632, 2.252], [3.145, 3.632, 2.252], [-3.145, 3.632, 2.252], [-1.573, 6.356, 2.252], [-1.573, 0.908, 2.252], [0.0, 3.632, 2.252], [1.573, 6.356, 2.252], [-4.718, 2.724, 2.919], [-3.145, 5.448, 2.919], [-1.573, 2.724, 2.919], [0.0, 5.448, 2.919], [0.0, 0.0, 2.919], [1.573, 2.724, 2.919], [3.145, 5.448, 2.919], [-4.717, 2.727, 4.81], [-3.145, 5.441, 4.811], [-1.567, 2.727, 4.811], [-0.005, 5.451, 4.811], [0.003, -0.002, 4.81], [1.57, 2.723, 4.81], [3.146, 5.448, 4.816], [-6.29, 3.632, 5.394], [3.145, 3.622, 5.377], [-3.142, 3.625, 5.398], [-1.58, 6.356, 5.398], [-1.564, 0.912, 5.377], [0.004, 3.638, 5.398], [1.565, 6.361, 5.377], [3.144, 3.603, 7.329], [1.549, 6.371, 7.33], [-1.547, 0.92, 7.329], [-6.29, 3.632, 7.358], [-3.135, 3.609, 7.364], [0.014, 3.652, 7.364], [-1.597, 6.357, 7.364], [3.146, 5.447, 7.896], [-4.72, 2.723, 8.032], [-1.541, 2.723, 8.024], [-3.161, 5.42, 8.025], [-0.015, 5.475, 8.025], [1.575, 2.722, 8.031], [0.001, 0.002, 8.031], [3.145, 5.445, 9.73], [-4.748, 2.727, 9.935], [1.586, 2.697, 9.934], [0.018, 0.023, 9.932], [-1.465, 2.744, 9.921], [-3.182, 5.346, 9.922], [-0.069, 5.53, 9.924], [3.15, 3.698, 10.504], [-1.633, 0.876, 10.503], [1.631, 6.318, 10.504], [-3.09, 3.53, 10.545], [0.061, 3.729, 10.541], [-1.688, 6.359, 10.541], [-6.291, 3.632, 10.568], [-3.066, 1.8, 12.034], [1.542, 4.608, 12.047], [4.678, 4.482, 12.043], [-6.301, 3.634, 12.885], [-1.579, 4.538, 12.896], [-4.114, 5.311, 13.884], [-0.975, 1.962, 13.884], [0.342, 6.351, 13.872], [3.138, 5.435, 13.921], [1.069, 3.628, 14.825], [-2.113, 7.3, 14.819], [-3.7, 2.686, 14.826], [-1.588, 4.541, 15.605], [-6.302, 3.642, 15.609], [-4.179, 5.428, 16.494], [-1.041, 1.857, 16.503], [0.478, 6.354, 16.484], [-3.678, 2.757, 17.41], [-2.08, 7.257, 17.421], [1.017, 3.631, 17.429], [3.144, 5.458, 18.189], [-1.576, 4.54, 18.322], [-6.303, 3.64, 18.278], [-4.207, 5.486, 19.176], [-1.07, 1.796, 19.196], [0.551, 6.347, 19.134], [-3.671, 2.728, 20.041], [-2.107, 7.279, 20.073], [1.058, 3.641, 20.087], [3.172, 5.462, 20.912], [-1.608, 4.513, 21.013], [-6.297, 3.68, 20.913], [-4.131, 5.5, 21.84], [-1.048, 1.833, 21.857], [0.508, 6.322, 21.76]]}}], "notes_on_the_results": {"notes": ["the search could add or remove atoms at the chemical potentials given, as if from a reservoir, and the interface energy includes what that gained; had the two crystals been their only source, with pure elements left over or the alloy's proportions shifted, the same cells would give 2.73 J/m², or less if those elements reacted in turn"]}, "run_times": ["structure search with the learned potential PET-MAD, 2 runs (177 atoms): 1,067 to 1,094 s each on 16 vCPUs (AMD EPYC).", "r²SCAN relaxation in our DFT code (177 atoms): 330 s on 16 vCPUs (Intel Xeon).", "r²SCAN single point in our DFT code (177 atoms): 1,153 s on 16 vCPUs (AMD EPYC)."]}